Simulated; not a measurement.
{"formula": "Au4ZnIn", "space_group": "Imma", "property": "optical response and colour of a metal", "method": {"name": "r²SCAN", "program": "dft", "known_error": "In our tests on 21 metals, its reflectance near 633 nm missed the measured one by 4 percentage points in the median, but by 19 to 28 in copper, TiN and AuAl₂, and in an earlier test by 38 in VN."}, "notes": ["The spectrum is that of independent particles, without local fields or spin–orbit coupling. The free electrons' damping isn't calculated, but taken as 0.1 eV. The transitions between bands are smeared by 0.1 eV, and their lifetimes, which would smooth peaks and dips, are left out.", "A reflectance is a flat surface's at normal incidence, and the colour is that of its mirror reflection in daylight. They and ε are means over polarisations. The film is free-standing and has that mean ε, and the sunlight is AM1.5G. The sphere is far smaller than the wavelength, and a value for a range is a mean over photon energy.", "r²SCAN puts the filled d bands of Au too high, so any transitions from them begin too low, in a true metal by some tenths of an eV.", "The lowest plasmon is taken as the first energy at which ε₁ rises through zero with an ε₂ under 2, or under 5 if that zero is sharp."], "structure": {"cell": {"a": 4.638, "b": 17.213, "c": 5.437}, "sites": [["Au", "8h", 0, 0.0778, 0.4205], ["Au", "8h", 0, 0.1603, 0.9159], ["Zn", "4a", 0, 0, 0], ["In", "4e", 0, 0.25, 0.4429]], "relaxed_in": "r²SCAN", "starting_structure": "a calculated one from the Alexandria database"}, "values": {"unscreened_plasma_energy_of_free_electrons_eV": 7.56, "least_unscreened_plasma_energy_over_polarisations_eV": 7.14, "polarisation_of_plasmon_and_onset": "along a", "lowest_plasmon_eV": null, "interband_onset_eV": null, "reflectance_percent": {"450 nm": 67, "550 nm": 76, "633 nm": 85, "650 nm": 85}, "permittivity_at_633_nm": {"ε1": -21, "ε2": 9.6}, "interband_ε2": {"0.5 eV": 82, "0.75 eV": 40, "1 eV": 28, "1.25 eV": 26, "1.5 eV": 22, "2 eV": 8.2, "3 eV": 6.4, "5 eV": 4.1}, "plasmonic_quality_−ε1/ε2_at_633_nm": 2.2, "colour_CIELAB": {"L*": 90, "a*": 4, "b*": 8, "C*": 9}, "sunlight_absorbed_by_an_opaque_piece_percent": 19, "daylight_through_a_10_nm_film_percent": 35, "width_of_hyperbolic_range_eV": 0.0, "absorption_of_a_small_sphere_in_water_um2_per_um3": {"400 to 700 nm": 20, "700 to 1350 nm": 2.0}, "mean_interband_ε2_from_800_to_2500_nm": 35}, "ground_state": {"method": "r²SCAN", "program": "dft", "energy_above_hull_meV_per_atom": 45, "magnetic_order": "none"}, "notes_on_the_results": {"notes": ["The free electrons' plasma energy is 7.56 eV (8.3 along a, 7.2 along b and 7.1 along c). The plasmon is given for light polarised along a, where the crystal conducts best. That polarisation's ε₁ first rises through zero at 10.07 eV, but with an ε₂ of 2.2 that is too damped to count as a plasmon. With such a loss a zero counts only if its width is under a fifth of its energy, and this one's width is 9.60 eV. That polarisation has no plasmon up to 22 eV.", "For light polarised along a, the ε₂ of the transitions between bands is already over 1 at 0.3 eV, the lowest energy that is looked at, so no onset is given.", "At 633 nm, depending on the polarisation, it reflects 84% along a, 87% along b and 84% along c, a contrast of 3 points.", "The absorption of a small sphere of it in water has no strong, clear peak between 0.5 and 5 eV, but rises to 104 μm² per μm³ by 5 eV. The sphere's plasmon needs ε₁ near −3.5 and a small ε₂.", "From 6.22 eV to 7.94 eV, ε₁ is negative for one polarisation and positive for another. But to count as hyperbolic it has to be larger in size than ε₂ in both, and no such range is 0.05 eV wide. Within that stretch it comes nearest at 7.32 eV, where ε is −0.25 + 4.0i along a, −0.08 + 3.8i along b and 0.22 + 3.6i along c."]}, "run_times": {"this_property": ["r²SCAN single point with independent-particle optics (12 atoms, 288 k-points, 144-point k-mesh for the optics, 168 bands, k·p interpolation between the k-points): 4.6 min on 4 vCPUs (Intel Xeon)."]}}